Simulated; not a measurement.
{"capacitor": "A film of tetragonal (P4mm) PbTiO₃ (001), 25 cation planes thick, ending in TiO₂, at the polar bulk's lattice, between Pt(001) electrodes", "model": "It's a periodic stack at 0 K, which starts as one domain with abrupt, coherent interfaces, though the search may move their outermost anions. One slab of the electrode joins the film's top to the next image's bottom, which shorts the capacitor. The cell's area is 15.0 Å², each plane has 1 of the film's cations, and the electrodes are strained onto it. All but three planes at each face of the film move sideways as one, so in its middle the octahedra can't tilt, nor the film polarise in its plane. Each electrode is centred on the fourfold axis of a simple perovskite's cell, and the stack is held to whatever symmetry it has.", "method": "Plane-wave PAW DFT in VASP 6.6.1 at 520 eV, with 6 irreducible k-points, Gaussian smearing of 0.15 eV and no spin. For each face the learned potential PET-MAD proposed structures, from the registries that keep a simple perovskite's fourfold axis, at one orientation of the electrode. The whole stack's atoms and its third cell vector were then relaxed in r²SCAN+rVV10, with PET-MAD proposing the steps. Every other method is a single point on that structure. A barrier is the distance from the Fermi level to the film's band edge, extrapolated to its outermost cations along the straight line of the electrostatic potential at its middle's atoms, whose slope is the field. In a polar (001) fluorite that line is fitted with a tail from each face, which falls to 31% a plane, so its field is the one that the middle would have without the faces' distortions. r²SCAN+rVV10's edges are those of a crystal that repeats the film's middle, on a Γ-centred mesh and without spin–orbit coupling. Each other method's edges are those, moved by its difference from r²SCAN+rVV10 in the bulk. r²SCAN+rVV10, PBEsol, LDA and RPBE, whose gaps are too small, are each self-consistent in the whole stack, as is TASK, whose gap is wider. The values with HSE06's edges keep r²SCAN+rVV10's potential and Fermi level in the stack. HSE06's shift of the bulk's edges is calculated with the PAW file Pb_d, and everything else with Pb_d_GW. The polarisation is the Berry phase of the crystal that repeats the middle, and the displacement field adds the electrons' response to the film's field, by PBEsol's optical permittivity. A layer's offset is null where it lacks a fifth or more of the bulk's anions. A contact is a pair within 1.2 times the sum of its covalent radii, and isn't a bond where anions lie between two metals.", "known_errors": "These ideal interfaces miss our marks against measured ones, which are rough, oxidised and full of defects. Our 52 barriers with HSE06's edges are a mean of 0.6 eV (28%) off, counting three that we couldn't calculate as wholly wrong, and their changes between electrodes 0.47 eV (94%), with 71% of signs right. In GaN the Fermi level always came out too near the valence band, by up to 1.2 eV. In our own tests, HSE06 in the whole stack differed from its edges alone by a mean of 0.15 eV, and by up to 0.7 (25%). An electrode twice as thick moved two stacks' barriers by up to 0.07 eV (3%), and Quantum ESPRESSO matched VASP's PBEsol barriers to a mean of 0.01 eV (under 1%). The barriers' changes on switching also miss our mark. Eight are a mean of 0.7 eV (130%) from measured ones, which is worse than guessing no change. SrRuO₃'s screening length on BaTiO₃ is 2.1 and 3.4 times two measured ones. An electrode twice as thick moved two stacks' changes by 0.05 eV (14 and 10%). Faces of nearly the same energy can have very different barriers, and the search can miss a lower one. Between HfO₂, Hf₀.₅Zr₀.₅O₂ and ZrO₂ on one electrode, beyond the usual shift between those films, 30% of the barriers differed by over 0.25 eV (14% of their mean), and the worst by 2.5 eV, which can reverse the change on switching. So such a difference may come from the face that was found, and not from the film or electrode.", "numerical_checks": "The relaxation took 6 DFT points, and left a largest force of 0.019 eV/Å. A single point with spin ended with no moment over 0.05 µB. A finer k-mesh moves PBEsol's barriers by up to 0.016 eV (1.0% of its gap), and the voltage across the film from -0.436 to -0.454 V (by 4%).", "doubts": ["Some of these results are doubtful; see the notes after them."], "the_film's_bulk": {"lattice": "stress-free", "atoms_in_its_cell": 5, "that_cell's_r²SCAN+rVV10_edges_A": [3.879, 3.879, 4.179], "angles_deg": [90.0, 90.0, 90.0], "gaps_eV": {"r²SCAN+rVV10": 2.04, "PBEsol": 1.7, "LDA": 1.64, "RPBE": 1.78, "TASK": 2.55, "HSE06": 2.94}, "the_polar_phase's_r²SCAN+rVV10_polarisation_across_the_film_uC_per_cm2": 91.8, "its_PBEsol_optical_permittivity": 6.77}, "the_electrodes": {"crystal": "fcc Pt", "face": "Pt(001)", "r²SCAN+rVV10_bulk_a_b_c_A": [3.935, 3.935, 3.935], "principal_strains_to_fit_the_film_percent": [-1.4, -1.4], "atomic_planes": 5, "atoms_in_its_first_plane": {"Pt": 2}}, "on_switching": {"about": "The downward state is the upward one inverted. Each electrode keeps one registry in both polarities, but its bonding can change. The effective screening length is ε₀ times the barrier's change over the displacement field's, and is negative where that bonding outweighs the imperfect screening.", "either_electrode": {"electron_barrier_with_the_polarisation_pointing_away_less_towards_it_eV": {"r²SCAN+rVV10": 0.45, "PBEsol": 0.44, "LDA": 0.44, "RPBE": 0.44, "TASK": 0.52, "the_methods_agree_in_sign": "yes", "PBEsol_on_a_finer_k-mesh": 0.45}, "r²SCAN+rVV10_effective_screening_length_A": 0.022}}, "polarised_upwards": {"outcome": "It stays polar, with 97% of the bulk's polarisation across its middle.", "between_the_outermost_cation_planes_A": 49.95, "barriers_at_the_bottom_and_top_eV": {"HSE06's edges on r²SCAN+rVV10's line-up": {"for_electrons": [1.42, 0.97], "for_holes": [1.52, 1.96]}, "r²SCAN+rVV10": {"for_electrons": [0.89, 0.45], "for_holes": [1.14, 1.59]}, "PBEsol": {"for_electrons": [0.7, 0.27], "for_holes": [0.99, 1.43]}, "LDA": {"for_electrons": [0.66, 0.22], "for_holes": [0.98, 1.42]}, "RPBE": {"for_electrons": [0.74, 0.31], "for_holes": [1.03, 1.47]}, "TASK": {"for_electrons": [1.12, 0.61], "for_holes": [1.42, 1.94]}, "PBEsol_on_a_finer_k-mesh": {"for_electrons": [0.72, 0.26], "for_holes": [0.97, 1.43]}}, "upward_field_in_the_film_MV_per_cm": {"r²SCAN+rVV10": -0.9, "PBEsol": -0.9, "LDA": -0.9, "RPBE": -0.9, "TASK": -1.0}, "r²SCAN+rVV10_in_the_middle": {"upward_polarisation_of_its_structure_at_no_field_uC_per_cm2": 89.0, "upward_displacement_field_uC_per_cm2": 88.5, "strain_across_the_film_percent": -0.3}, "r²SCAN+rVV10_cation_planes_from_the_bottom": {"height_A": [0.0, 2.21, 4.15, 6.38, 8.32, 10.54, 12.48, 14.7, 16.64, 18.87, 20.81, 23.03, 24.97, 27.2, 29.14, 31.36, 33.3, 35.53, 37.47, 39.69, 41.63, 43.86, 45.81, 47.99, 49.95], "cations'_offset_above_their_layer's_anions_A": [0.28, 0.43, 0.33, 0.45, 0.33, 0.45, 0.33, 0.45, 0.33, 0.45, 0.33, 0.45, 0.33, 0.45, 0.33, 0.45, 0.33, 0.45, 0.33, 0.45, 0.33, 0.45, 0.33, 0.41, 0.41], "that_offset_in_the_bulk_A": [0.34, 0.47, 0.34, 0.47, 0.34, 0.47, 0.34, 0.47, 0.34, 0.47, 0.34, 0.47, 0.34, 0.47, 0.34, 0.47, 0.34, 0.47, 0.34, 0.47, 0.34, 0.47, 0.34, 0.47, 0.34], "states_at_the_Fermi_level_per_eV_and_cation": [0.051, 0.004, 0.0015, 7e-05, 3.1e-05, 2.8e-06, 1.7e-06, 8.1e-08, 9.5e-08, 4.5e-09, 1.1e-08, 4.5e-10, 1.1e-08, 2.1e-09, 1.3e-07, 3.5e-08, 2.2e-06, 7.3e-07, 4.2e-05, 1.3e-05, 0.00084, 0.00073, 0.024, 0.044, 0.28], "cations'_mean_Bader_charge_e": [2.23, 1.43, 2.29, 1.43, 2.29, 1.43, 2.29, 1.43, 2.29, 1.43, 2.29, 1.43, 2.29, 1.43, 2.29, 1.43, 2.29, 1.43, 2.29, 1.43, 2.29, 1.43, 2.29, 1.43, 2.12]}, "r²SCAN+rVV10_interfaces": {"bottom": {"outermost_cations_to_the_electrode's_first_plane_A": 2.35, "that_plane's_buckling_A": 0.0, "outermost_non-metals'_heights_beyond_those_cations_A": {"O": [0.28, 0.28]}, "contacts_from_the_film_to_the_electrode": [{"pair": "O–Pt", "per_nm2": 13.3, "shortest_and_mean_A": [2.07, 2.07]}, {"pair": "Ti–Pt", "per_nm2": 26.6, "shortest_and_mean_A": [3.05, 3.05]}], "Bader_charge_of_the_electrode's_nearer_half_e_per_nm2": 1.62, "outermost_non-metals'_mean_Bader_charges_e": {"O": -1.09}, "search": "Of 4 structures relaxed on PET-MAD, no other was distinct and low enough to try in DFT."}, "top": {"outermost_cations_to_the_electrode's_first_plane_A": 2.06, "that_plane's_buckling_A": 0.0, "outermost_non-metals'_heights_beyond_those_cations_A": {"O": [-0.41, -0.41]}, "contacts_from_the_film_to_the_electrode": [{"pair": "Ti–Pt", "per_nm2": 26.6, "shortest_and_mean_A": [2.83, 2.83]}], "Bader_charge_of_the_electrode's_nearer_half_e_per_nm2": -2.07, "outermost_non-metals'_mean_Bader_charges_e": {"O": -1.19}, "search": "Of 4 structures relaxed on PET-MAD, no other was distinct and low enough to try in DFT."}}, "r²SCAN+rVV10_structure": {"formula": "Ti13O38Pb12Pt10", "cell_A": [[3.879, 0.0, 0.0], [0.0, 3.879, 0.0], [0.0, 0.0, 62.467]], "atoms_x_y_z_A": "Pt 0.00 0.00 -4.41; Pt 1.94 1.94 -4.40; Pt 1.94 0.00 -2.35; Pt 0.00 1.94 -2.35; O 1.94 0.00 -0.28; O 0.00 1.94 -0.28; Ti 1.94 1.94 0.00; O 1.94 1.94 1.77; Pb 0.00 0.00 2.21; O 1.94 0.00 3.82; O 0.00 1.94 3.82; Ti 1.94 1.94 4.15; O 1.94 1.94 5.93; Pb 0.00 0.00 6.38; O 1.94 0.00 7.99; O 0.00 1.94 7.99; Ti 1.94 1.94 8.32; O 1.94 1.94 10.09; Pb 0.00 0.00 10.54; O 1.94 0.00 12.15; O 0.00 1.94 12.15; Ti 1.94 1.94 12.48; O 1.94 1.94 14.25; Pb 0.00 0.00 14.70; O 1.94 0.00 16.31; O 0.00 1.94 16.31; Ti 1.94 1.94 16.64; O 1.94 1.94 18.42; Pb 0.00 0.00 18.87; O 1.94 0.00 20.48; O 0.00 1.94 20.48; Ti 1.94 1.94 20.81; O 1.94 1.94 22.58; Pb 0.00 0.00 23.03; O 1.94 0.00 24.64; O 0.00 1.94 24.64; Ti 1.94 1.94 24.97; O 1.94 1.94 26.74; Pb 0.00 0.00 27.20; O 1.94 0.00 28.81; O 0.00 1.94 28.81; Ti 1.94 1.94 29.14; O 1.94 1.94 30.91; Pb 0.00 0.00 31.36; O 1.94 0.00 32.97; O 0.00 1.94 32.97; Ti 1.94 1.94 33.30; O 1.94 1.94 35.08; Pb 0.00 0.00 35.53; O 1.94 0.00 37.14; O 0.00 1.94 37.14; Ti 1.94 1.94 37.47; O 1.94 1.94 39.24; Pb 0.00 0.00 39.69; O 1.94 0.00 41.30; O 0.00 1.94 41.30; Ti 1.94 1.94 41.63; O 1.94 1.94 43.41; Pb 0.00 0.00 43.86; O 1.94 0.00 45.47; O 0.00 1.94 45.47; Ti 1.94 1.94 45.81; O 1.94 1.94 47.58; Pb 0.00 0.00 47.99; O 1.94 0.00 49.53; O 0.00 1.94 49.53; Ti 1.94 1.94 49.95; Pt 1.94 0.00 52.00; Pt 0.00 1.94 52.00; Pt 1.94 1.94 54.03; Pt 0.00 0.00 54.06; Pt 1.94 0.00 56.05; Pt 0.00 1.94 56.05"}}, "notes_on_the_results": {"doubts": ["In this stack, in PBEsol and LDA a band edge at a face is within 0.3 eV of the Fermi level or past it, which may pin those methods there."]}, "run_times": ["r²SCAN+rVV10 relaxation of the film's bulk crystal in VASP (5 atoms): 538 s on 32 vCPUs (AMD EPYC).", "r²SCAN+rVV10, PBEsol, LDA, RPBE, TASK band edges of the film's bulk crystal in VASP (5 atoms): 48 s on 32 vCPUs (AMD EPYC).", "r²SCAN+rVV10, HSE06 band edges of the film's bulk crystal in VASP (5 atoms): 689 s on 32 vCPUs (AMD EPYC).", "r²SCAN+rVV10 Berry phases and PBEsol optical permittivity of the film's bulk crystal in VASP (5 atoms): 880 s on 32 vCPUs (AMD EPYC).", "r²SCAN+rVV10 relaxation of an electrode's bulk crystal in VASP (4 atoms): 309 s on 16 vCPUs (AMD EPYC).", "search for an interface's structure with the learned potential PET-MAD, 2 runs (28 atoms): 38 to 39 s each on 8 vCPUs (Intel Xeon).", "first relaxation of a capacitor with the learned potential PET-MAD (73 atoms): 16 s on 8 vCPUs (AMD EPYC).", "r²SCAN+rVV10 relaxation of a capacitor in VASP, with steps from PET-MAD (73 atoms): 2,290 s on 32 vCPUs (AMD EPYC).", "r²SCAN+rVV10 single point of a capacitor in VASP, with Bader charges by critic2 (73 atoms): 796 s on 32 vCPUs (AMD EPYC).", "PBEsol, LDA, RPBE single points of a capacitor in VASP (73 atoms): 828 s on 32 vCPUs (AMD EPYC).", "PBEsol single point of a capacitor in VASP (73 atoms): 935 s on 32 vCPUs (Intel Xeon).", "r²SCAN+rVV10 single point of a capacitor with spin in VASP (73 atoms): 2,861 s on 32 vCPUs (Intel Xeon).", "TASK single point of a capacitor in VASP (73 atoms): 824 s on 32 vCPUs (AMD EPYC).", "r²SCAN+rVV10 band edges and Berry phase of a crystal that repeats the film's middle in VASP (5 atoms): 122 s on 32 vCPUs (AMD EPYC)."]}